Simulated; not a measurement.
{"formula": "LaAuZn", "space_group": "P6_3/mmc", "property": "Mössbauer parameters", "of": {"nucleus": "197Au"}, "method": {"name": "r²SCAN", "program": "dft", "known_error": "Those of linear gold(I) were 11 to 38% too small, and those of square-planar gold(III) up to 1.9 mm/s off, most of all where the measured one is near zero."}, "notes": ["Spin–orbit coupling is left out, which can move the gradients at and beside Au. In our tests it moved some heavy elements' by next to nothing, and Bi's in Bi₂Se₃ by over half.", "The line was fitted to shifts from −1.47 to +2.45 mm/s, so one outside that range may be further off."], "values": {"sites": {"Au": {"isomer_shift_mm_per_s": null, "quadrupole_splitting_mm_per_s": 4.27, "Vzz_1e21_V_per_m2": 40.3, "asymmetry": 0, "Vzz_axis": "along c"}}}, "structure": {"cell": {"a": 4.625, "c": 7.532}, "sites": [["La", "2a", 0, 0, 0], ["Au", "2c", "1/3", "2/3", 0.25], ["Zn", "2d", "1/3", "2/3", 0.75]], "relaxed_in": "r²SCAN", "starting_structure": "a calculated one from the Alexandria database"}, "ground_state": {"method": "r²SCAN", "program": "dft", "energy_above_hull_meV_per_atom": 0, "magnetic_order": "none"}, "notes_on_the_results": {"notes": ["The parameters are for atoms at rest. Velocities are for the γ ray of 77.3 keV. The splitting has the sign of eQVzz, for the ground level's tabulated quadrupole moment Q of +547 mb (Stone, IAEA, INDC(NDS)-0833, 2021).", "At Au the isomer shift comes out as +5.59 mm/s.", "By Löwdin's projections in the DFT code, Au's d orbitals hold 9.63 electrons, and dxy + dx²−y² − (dxz + dyz)/2 − dz² is −0.02, with z along the axis of Vzz. These counts move charge from anions to cations, so they compare only between sites with like neighbours, and to about 0.03 electron. A positive imbalance makes Vzz more positive, but uneven p orbitals, which aren't counted, often outweigh it.", "The isomer shift is against a source in Pt, from the density at the nucleus by a straight line that is fitted to the measured shifts of 12 sites. It misses those by nearly a fifth of their range, so the shift isn't given as a value."]}, "run_times": {"this_property": ["r²SCAN single point with electric field gradients (6 atoms, 3,300 k-points): 67 s on 4 vCPUs (Intel Xeon).", "r²SCAN single point with electric field gradients on a coarser k-mesh as a check (6 atoms, 1,764 k-points): 24 s on 4 vCPUs (Intel Xeon).", "r²SCAN single point (6 atoms, 847 k-points): 21 s on 4 vCPUs (Intel Xeon).", "Together these used 7.5 vCPU-minutes."]}}